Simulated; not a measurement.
{"formula": "NaCrSi2O6", "space_group": "C2/c", "property": "effective masses", "method": {"name": "r²SCAN+U without spin–orbit coupling or phonons, as the bare bands' conductivity masses, averaged over each edge's carriers at 300 K", "program": "The DFT code and BoltzTraP2 26.3.1"}, "notes": ["A carrier's mass is the harmonic mean over directions.", "The distance to the next band is the least at one k-point, among the states within 0.1 eV of the edge.", "A density-of-states mass is that of one band with both spins which would hold as many carriers.", "The moments are held in their order, which a real crystal may have lost at 300 K. Another order, even of nearly the same energy, can halve or double a heavy mass.", "These masses can depend strongly on the U, and with the same U two codes differed by a quarter in one of our tests. Real carriers in such a crystal may hop as small polarons, which are left out.", "Coordinates of k are in the reciprocal axes of the conventional cell.", "The remaining notes are on the crystal's structure and ground state.", "In our tests on oxides, the gap in r²SCAN with a U missed measured ones by 0.5 eV on average, and was about as often too wide as too narrow.", "r²SCAN+U can choose the wrong magnetic order, or give one to a crystal that really has none."], "caution": "Some of these results are doubtful; see the notes after them.", "values": {"electron_mass_mₑ": 3.2, "electron_masses_by_direction_mₑ": {"at 4° from a": 2.1, "along b": 2.7, "at 4° from the normal to the ab plane": 9.2}, "electron_density_of_states_mass_mₑ": 3.4, "effective_density_of_conduction_states_at_300_K_per_cm3": 1.5e+20, "conduction_bottom_at": "near k = (0.05, 0, −0.45)", "distance_to_the_next_conduction_band_of_its_spin_eV": 0.0, "distance_to_the_conduction_bottom_of_the_other_spin_eV": 0.86, "hole_mass_mₑ": 5.0, "hole_masses_by_direction_mₑ": {"along b": 3.4, "at 17° from the normal to the ab plane": 4.9, "at 17° from a": 10}, "hole_density_of_states_mass_mₑ": 4.5, "effective_density_of_valence_states_at_300_K_per_cm3": 2.4e+20, "valence_top_at": "zone-boundary point k = (0.5, 0.5, 0)", "distance_to_the_next_valence_band_of_its_spin_eV": 0.0, "distance_to_the_valence_top_of_the_other_spin_eV": 1.06}, "structure": {"cell": {"a": 9.593, "b": 8.714, "c": 5.28, "beta": 107.68}, "sites": [["Na", "4e", 0, 0.2006, 0.25], ["Cr", "4e", 0, 0.5924, 0.25], ["Si", "8f", 0.2072, 0.0916, 0.7648], ["O", "8f", 0.114, 0.4201, 0.1375], ["O", "8f", 0.1393, 0.2589, 0.6944], ["O", "8f", 0.1467, 0.0097, 0.9899]], "relaxed_in": "r²SCAN+U (U = 1 eV on Cr)", "starting_structure": "a measured one from the Crystallography Open Database"}, "ground_state": {"method": "r²SCAN+U", "program": "dft", "energy_above_hull_meV_per_atom": 0, "magnetic_order": "ferromagnetic", "kind_of_order_is_decided_in_this_method": false}, "notes_on_the_results": {"notes": ["The remaining notes are on the crystal's structure and ground state.", "The magnetic order is undecided, since the lowest states are too close to rank with confidence.", "The gap depends on the order: in r²SCAN+U and on the same k-points, another state, with opposed spins and no net moment, has a gap that is 0.12 eV wider."], "on_the_method": {"known_error": "We have no test on magnets or on bands as narrow as its electrons' and holes', whose masses depend strongly on the functional and the U, and whose real carriers often hop as small polarons."}}, "run_times": {"this_property": ["r²SCAN+U single point with band energies, 6 runs (20 atoms, 240 k-points, spin-polarised): from 18 s (bands at 1 k-point) to 42 s (bands at 289 k-points) on 16 vCPUs (AMD EPYC), summing to 3.1 min.", "BoltzTraP2, band interpolation and Boltzmann transport (20 atoms, 9 bands, 592 irreducible k-points): 8 s on 4 vCPUs (Intel Xeon).", "Together these used 50 vCPU-minutes."]}}